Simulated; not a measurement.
{"formula": "Hg3Te2IBr", "space_group": "C2/m", "property": "effective masses", "method": {"name": "r²SCAN+rVV10 without spin–orbit coupling or phonons, as the bare bands' conductivity masses, averaged over each edge's carriers at 300 K", "program": "The DFT code and BoltzTraP2 26.3.1", "known_error": "In our tests against HSE06 with spin–orbit coupling, r²SCAN's mean masses were 8% off for the electrons of 12 semiconductors and 13% off for the holes of nine, which were mostly too light."}, "notes": ["A carrier's mass is the harmonic mean over directions.", "The distance to the next band is the least at one k-point, among the states within 0.1 eV of the edge.", "Spin–orbit coupling on its heavy atoms can change the masses markedly.", "Coordinates of k are in the reciprocal axes of the conventional cell.", "The remaining notes are on the crystal's structure and ground state.", "The gap in r²SCAN+rVV10 is typically 20 to 30% too narrow, by our tests.", "With spin–orbit coupling a gap in r²SCAN+rVV10 is usually too narrow, so it needn't be nearer the real one than the gap without."], "caution": "The crystal's structure or ground state is in some doubt; see the notes after the results.", "structure": {"cell": {"a": 18.485, "b": 9.467, "c": 10.607, "beta": 90.1}, "sites": [["Hg", "4e", 0.25, 0.25, 0], ["Hg", "4g", 0, 0.2265, 0], ["Hg", "4i", 0.227, 0, 0.2905], ["Hg", "4i", 0.4783, 0, 0.7239], ["Hg", "8j", 0.1247, 0.2097, 0.7082], ["Te", "8j", 0.0203, 0.2156, 0.2524], ["Te", "8j", 0.2305, 0.2813, 0.2513], ["I", "4i", 0.3768, 0, 0.4721], ["I", "4i", 0.3803, 0, 0.0323], ["Br", "4i", 0.1246, 0, 0.5056], ["Br", "4i", 0.1308, 0, 0.9786]], "relaxed_in": "r²SCAN+rVV10", "starting_structure": "a calculated one from the Materials Project"}, "values": {"electron_mass_mₑ": 0.43, "electron_masses_by_direction_mₑ": {"along b": 0.21, "along a": 0.58, "along c": 2.8}, "electron_density_of_states_mass_mₑ": 0.73, "effective_density_of_conduction_states_at_300_K_per_cm3": 1.6e+19, "conduction_bottom_at": "Γ", "distance_to_the_next_conduction_band_eV": 0.06, "hole_mass_mₑ": 1.4, "hole_masses_by_direction_mₑ": {"along b": 0.89, "at 5° from the normal to the bc plane": 1.1, "at 5° from c": 8.0}, "hole_density_of_states_mass_mₑ": 1.7, "effective_density_of_valence_states_at_300_K_per_cm3": 5.8e+19, "valence_top_at": "zone-boundary point k = (1, 0, 0)", "distance_to_the_next_valence_band_eV": 0.06}, "ground_state": {"method": "r²SCAN+rVV10", "program": "dft", "energy_above_hull_meV_per_atom": 3, "magnetic_order": "none"}, "notes_on_the_results": {"notes": ["The remaining notes are on the crystal's structure and ground state.", "The crystal's relaxation began in space group C2 with 28 atoms in the primitive cell, and ended within 0.03 Å of the higher symmetry of space group C2/m.", "The ground state's band edges weren't searched for again with spin–orbit coupling, so its gap with that may be too wide."]}, "run_times": {"this_property": ["r²SCAN+rVV10 single point with band energies, 6 runs (28 atoms, 18 k-points): from 25 s (bands at 21 k-points) to 14 min (bands at 320 k-points) on 16 vCPUs, summing to 30 min.", "BoltzTraP2, band interpolation and Boltzmann transport (28 atoms, 10 bands, 652 irreducible k-points): 14 s on 4 vCPUs (AMD EPYC).", "Together these used 8.1 vCPU-hours."]}}